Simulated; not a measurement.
{"formula": "NaNiO2", "space_group": "C2/m", "property": "the elastic constants, and the bulk, shear and Young's moduli", "method": {"name": "small strains, starting from the crystal as relaxed in AM05", "program": "VASP 6.6.1", "run_in": "AM05", "as_run": ["VASP strained the relaxed crystal, in AM05."], "by_quantity": ["bulk modulus: AM05, Hill's mean"], "in_general": "The cell is strained slightly along each independent direction, its atoms are relaxed, and the elastic constants are read from the stresses, in the ground state's own method and magnetic order. The moduli are Hill's means for a dense polycrystal at 0 K. They say how a perfect crystal gives at first, and nothing of when it yields or breaks. Our DFT code, VASP or ABINIT gives the forces and stresses, and our own scripts fit the constants to them. Outside our DFT code they also relax the atoms, and they correct VASP's stress for its cutoff.", "caveats": ["The ground state's runs didn't search the filling of the open d or f shell, so a state of lower energy, perhaps with a gap, may have been missed."]}, "notes": ["VASP strained the relaxed crystal, in AM05."], "structure": {"cell": {"a": 5.424, "b": 2.82, "c": 5.558, "beta": 111.26}, "sites": [["Na", "2a", 0, 0, 0], ["Ni", "2d", 0, 0.5, 0.5], ["O", "4i", 0.2101, 0, 0.6927]], "relaxed_in": "AM05", "starting_structure": "a measured one from the Crystallography Open Database"}, "values": {"bulk_modulus_in_GPa": 114, "shear_modulus_in_GPa": 66, "Young's_modulus_in_GPa": 166}, "notes_on_the_results": {"notes": ["Elastic constants in GPa (atoms relaxed under strains of about 1%, x along a and y in the plane of a and b): C₁₁ = 156, C₁₂ = 87.1, C₁₃ = 56.8, C₂₂ = 310, C₂₃ = 70.7, C₃₃ = 190, C₄₄ = 62.6, C₅₅ = 60.2, C₆₆ = 76.1, C₁₅ = 11.3, C₂₅ = 15.2, C₃₅ = 12.3, C₄₆ = 21.5.", "A polycrystal, by Hill's mean: bulk modulus 114 GPa, shear modulus 66.0 GPa, Young's modulus 166 GPa, Poisson's ratio 0.26."]}, "run_times": {"this_calculation": ["The learned potential PET-OMat, finite-difference Hessian to precondition DFT's relaxation, 9 runs (16 atoms): 9 to 10 s each on 4 vCPUs (AMD EPYC), summing to 89 s.", "VASP, AM05 relaxation in a fixed cell for the elastic constants, 9 runs (16 atoms, 1,080 k-points, spin-polarised): from 35 min to 3.1 h (both of those: 3 steps) on 32 vCPUs, summing to 13 h.", "Together these used 417 vCPU-hours."]}}